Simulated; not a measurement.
{"formula": "YPdAu2", "space_group": "Pmmn", "property": "Mössbauer parameters", "of": {"nucleus": "197Au"}, "method": {"name": "r²SCAN", "program": "dft", "known_error": "Those of linear gold(I) were 11 to 38% too small, and those of square-planar gold(III) up to 1.9 mm/s off, most of all where the measured one is near zero."}, "notes": ["Spin–orbit coupling is left out, which can move the gradients at and beside Au. In our tests it moved some heavy elements' by next to nothing, and Bi's in Bi₂Se₃ by over half.", "The line was fitted to shifts from −1.47 to +2.45 mm/s, so one outside that range may be further off."], "structure": {"origin_choice": 2, "cell": {"a": 5.005, "b": 5.655, "c": 5.317}, "sites": [["Y", "2a", 0.25, 0.25, 0.1502], ["Pd", "2b", 0.25, 0.75, 0.1769], ["Au", "4e", 0.25, 0.5023, 0.662]], "relaxed_in": "r²SCAN", "starting_structure": "a calculated one, made by putting other elements into a structure from the Materials Project or the Crystallography Open Database and relaxing it with the learned potential PET-OMat"}, "values": {"sites": {"Au": {"isomer_shift_mm_per_s": null, "quadrupole_splitting_mm_per_s": -0.97, "Vzz_1e21_V_per_m2": -9.13, "asymmetry": 0.06, "Vzz_axis": "along b (towards a neighbouring Au)"}}}, "ground_state": {"method": "r²SCAN", "program": "dft", "energy_above_hull_meV_per_atom": 3, "magnetic_order": "none"}, "notes_on_the_results": {"notes": ["The parameters are for atoms at rest. Velocities are for the γ ray of 77.3 keV. The splitting has the sign of eQVzz, for the ground level's tabulated quadrupole moment Q of +547 mb (Stone, IAEA, INDC(NDS)-0833, 2021).", "At Au the isomer shift comes out as +3.29 mm/s.", "By Löwdin's projections in the DFT code, Au's d orbitals hold 9.65 electrons, and dxy + dx²−y² − (dxz + dyz)/2 − dz² is +0.02, with z along the axis of Vzz. These counts move charge from anions to cations, so they compare only between sites with like neighbours, and to about 0.03 electron. A positive imbalance makes Vzz more positive, but uneven p orbitals, which aren't counted, often outweigh it.", "The isomer shift is against a source in Pt, from the density at the nucleus by a straight line that is fitted to the measured shifts of 12 sites. It misses those by nearly a fifth of their range, so the shift isn't given as a value."]}, "run_times": {"this_property": ["r²SCAN single point with electric field gradients (8 atoms, 2,640 k-points): 87 s on 4 vCPUs (Intel Xeon).", "r²SCAN single point with electric field gradients on a coarser k-mesh as a check (8 atoms, 1,260 k-points): 1.7 min on 4 vCPUs (Intel Xeon).", "r²SCAN single point (8 atoms, 588 k-points): 33 s on 4 vCPUs (AMD EPYC).", "Together these used 15 vCPU-minutes."]}}